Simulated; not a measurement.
{"formula": "Na10Be4Si4O17", "space_group": "P-43m", "property": "Bader charges", "method": {"name": "r²SCAN, with Bader's analysis of the density", "program": "our DFT code", "known_error": "In our tests on over 100 crystals, our DFT code's and VASP's mean charges of an element differed by 0.01 e in the median, and by about 0.3 e at most, in perchlorates, where our DFT code's match a calculation with all the electrons."}, "notes": ["Sites are numbered by element in the order of the structure's list, and are given only where an element's atoms differ by 0.05 e or more.", "A Bader charge is not an oxidation state: in a salt it's usually smaller, and in an alloy it also counts how the atoms share the space.", "Our own script averages the atoms' charges, and gives any maximum of the density on a bond between two like atoms of a non-metal or metalloid to those atoms.", "The remaining notes are on the crystal's structure and ground state.", "The gap in r²SCAN is typically 20 to 30% too narrow, by our tests."], "structure": {"cell": {"a": 7.254}, "sites": [["Na", "3c", 0, 0.5, 0.5], ["Na", "3d", 0.5, 0, 0], ["Na", "4e", 0.3403, 0.3403, 0.3403], ["Be", "4e", 0.1331, 0.1331, 0.1331], ["Si", "4e", 0.7794, 0.7794, 0.7794], ["O", "1a", 0, 0, 0], ["O", "4e", 0.6526, 0.6526, 0.6526], ["O", "12i", 0.2612, 0.2612, 0.0001]], "relaxed_in": "r²SCAN", "starting_structure": "a calculated one from the Materials Project"}, "values": {"mean_charges_e": {"Na": 0.88, "Be": 1.75, "Si": 3.3, "O": -1.71}, "charges_of_unlike_sites_e": {"O1": -1.76, "O2": -1.67, "O3": -1.71}, "mean_basin_volumes_Å3": {"Na": 8.5, "Be": 1.3, "Si": 2.8, "O": 16.5}}, "ground_state": {"method": "r²SCAN", "program": "our DFT code", "energy_above_hull_meV_per_atom": 3, "magnetic_order": "none"}, "run_times": {"this_property": ["Our DFT code, r²SCAN single point with Bader charges (35 atoms, 5×5×5 k-mesh): 30 s on 4 vCPUs (AMD EPYC)."]}}